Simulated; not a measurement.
{"formula": "Ca2Ir2Sn2B", "space_group": "C2/m", "property": "optical response and colour of a metal", "method": {"name": "r²SCAN", "program": "dft", "known_error": "In our tests on 21 metals, its reflectance near 633 nm missed the measured one by 4 percentage points in the median, but by 19 to 28 in copper, TiN and AuAl₂, and in an earlier test by 38 in VN."}, "notes": ["The spectrum is that of independent particles, without local fields or spin–orbit coupling. The free electrons' damping isn't calculated, but taken as 0.1 eV. The transitions between bands are smeared by 0.1 eV, and their lifetimes, which would smooth peaks and dips, are left out.", "A reflectance is a flat surface's at normal incidence, and the colour is that of its mirror reflection in daylight. They and ε are means over polarisations. The film is free-standing and has that mean ε, and the sunlight is AM1.5G. The sphere is far smaller than the wavelength, and a value for a range is a mean over photon energy. The dip is the lowest clear local minimum from 390 to 750 nm, and its place is only rough.", "The lowest plasmon is taken as the first energy at which ε₁ rises through zero with an ε₂ under 2, or under 5 if that zero is sharp. The strongest peak of energy loss can lie far higher. Over 8 eV ε₁ often grazes zero, so the plasmon can be many eV wide, and another zero could have counted. Its energy hasn't been tested against measurement."], "values": {"unscreened_plasma_energy_of_free_electrons_eV": 3.29, "least_unscreened_plasma_energy_over_polarisations_eV": 1.83, "polarisation_of_plasmon_and_onset": "in the direction in which the crystal conducts best", "lowest_plasmon_eV": 14.57, "interband_onset_eV": null, "reflectance_percent": {"450 nm": 47, "550 nm": 41, "633 nm": 45, "650 nm": 44}, "permittivity_at_633_nm": {"ε1": 3.7, "ε2": 14}, "dip_in_reflectance": {"wavelength_nm": 530, "reflectance_percent": 40}, "interband_ε2": {"0.5 eV": 19, "0.75 eV": 26, "1 eV": 20, "1.25 eV": 20, "1.5 eV": 16, "2 eV": 14, "3 eV": 10, "5 eV": 7.1}, "colour_CIELAB": {"L*": 71, "a*": 5, "b*": -4, "C*": 6}, "sunlight_absorbed_by_an_opaque_piece_percent": 52, "daylight_through_a_10_nm_film_percent": 34, "width_of_hyperbolic_range_eV": 0.06, "absorption_of_a_small_sphere_in_water_um2_per_um3": {"400 to 700 nm": 18, "700 to 1350 nm": 7.3}, "mean_interband_ε2_from_800_to_2500_nm": 21}, "structure": {"cell": {"a": 11.658, "b": 4.448, "c": 7.443, "beta": 129.03}, "sites": [["Ca", "4i", 0.4472, 0, 0.7208], ["Ir", "4i", 0.1938, 0, 0.0884], ["Sn", "4i", 0.1621, 0, 0.7048], ["B", "2a", 0, 0, 0]], "relaxed_in": "r²SCAN", "starting_structure": "a guess, made by putting other elements into a known structure and scaling its cell"}, "ground_state": {"method": "r²SCAN", "program": "dft", "energy_above_hull_meV_per_atom": 38, "magnetic_order": "none"}, "notes_on_the_results": {"notes": ["The free electrons' plasma energy is 3.29 eV (4.0 along b, 3.6 nearly perpendicular to the bc plane and 1.8 at 4° from c). The plasmon is given for light polarised in the direction in which the crystal conducts best. That polarisation's ε₁ first rises through zero at 1.07 eV, but with an ε₂ of 20 that is too damped to count as a plasmon. The lowest zero that is sharp, or has little loss, is the plasmon at 14.57 eV.", "Up to 8 eV, the mean ε₂ of the transitions between bands has a local peak of 26 at 0.8 eV. For light polarised in the direction in which the crystal conducts best, the ε₂ of the transitions between bands is already over 1 at 0.3 eV, the lowest energy that is looked at, so no onset is given. A clear window, in which it stays under 1 just above the plasmon, is looked for only where the plasmon lies under 5 eV.", "At 633 nm, depending on the polarisation, the reflectance runs from 42 to 46%, a contrast of 4 points.", "The absorption of a small sphere of it in water has no strong, clear peak between 0.5 and 5 eV, but rises to 57 μm² per μm³ by 5 eV. The sphere's plasmon needs ε₁ near −3.5 and a small ε₂.", "From 0.43 eV to 0.49 eV the crystal is hyperbolic: ε₁ is negative for one polarisation and positive for another, and in both larger in size than ε₂. The loss matters least at 0.45 eV, where ε is −43 + 30i along b and 12 + 8.8i at 3° from c. Its lower end is set by the positive ε₁, and just beyond it ε is 9.3 + 9.5i at 3° from c. Its upper end is set by the negative ε₁, and just beyond it ε is −27 + 28i along b."]}, "run_times": {"this_property": ["r²SCAN single point with independent-particle optics (7 atoms, 400 k-points, 200-point k-mesh for the optics, 107 bands, k·p interpolation between the k-points): 1.7 min on 4 vCPUs (AMD EPYC)."]}}